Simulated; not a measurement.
{"formula": "Y2Pd4GaGe3", "space_group": "P-4m2", "property": "plasma frequency and Fermi velocity", "method": {"name": "r²SCAN", "program": "The DFT code and BoltzTraP2 26.3.1", "known_error": "In our tests on 28 metals, its plasma frequencies missed the measured ones by 13% in the median and were mostly too high, most of all in the magnets Fe and FeSn, at 1.7 and 2.6 times the measured."}, "notes": ["BoltzTraP2 interpolated the bands from 1800 irreducible k-points. The sums over the Fermi surface are at 300 K, without spin–orbit coupling. The plasma frequency is Drude's, unscreened. All electrons are taken to have one mean free path λ, which isn't calculated. Correlations that make electrons heavier are left out."], "structure": {"cell": {"a": 4.19, "c": 10.372}, "sites": [["Y", "2g", 0, 0.5, 0.2491], ["Pd", "1a", 0, 0, 0], ["Pd", "1b", 0.5, 0.5, 0], ["Pd", "2g", 0, 0.5, 0.6329], ["Ga", "1c", 0.5, 0.5, 0.5], ["Ge", "1d", 0, 0, 0.5], ["Ge", "2g", 0, 0.5, 0.8661]], "relaxed_in": "r²SCAN", "starting_structure": "a calculated one from the Alexandria database"}, "values": {"plasma_frequency_eV": 4.82, "rms_fermi_velocity_1e5_m_per_s": 5.74, "resistivity_times_mean_free_path_1e-16_ohm_m2": 12.8, "lowest_plasma_frequency_eV": 3.87, "highest_plasma_frequency_eV": 5.23, "resistivity_times_mean_free_path_along_best_axis_1e-16_ohm_m2": 10.9, "resistivity_times_mean_free_path_along_worst_axis_1e-16_ohm_m2": 20.1}, "ground_state": {"method": "r²SCAN", "program": "dft", "energy_above_hull_meV_per_atom": 28, "magnetic_order": "none"}, "notes_on_the_results": {"notes": ["The plasma frequency is 5.23 eV in the ab plane and 3.87 along c, with a root mean square of 4.82. On their own k-mesh, these sums have 0.49 states per eV and atom at the Fermi level.", "The resistivity times λ is 10.9 × 10⁻¹⁶ Ω m² in the ab plane and 20.1 along c, with a harmonic mean of 12.8."]}, "run_times": {"this_property": ["r²SCAN single point with band energies (10 atoms, 256 k-points, bands at 50 k-points): 28 s on 4 vCPUs (AMD EPYC).", "r²SCAN single point with band energies, 9 runs (10 atoms, 256 k-points): from 12 s (bands at 126 k-points) to 33 s (bands at 900 k-points) on 16 vCPUs (AMD EPYC), summing to 4.2 min.", "BoltzTraP2, band interpolation and Boltzmann transport, 5 runs (10 atoms, 7 bands): from 6 s (276 irreducible k-points) to 28 s (1,800 irreducible k-points) on 4 vCPUs (AMD EPYC), summing to 56 s.", "Together these used 72 vCPU-minutes."]}}